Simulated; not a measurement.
{"formula": "Y5AuZn2", "space_group": "I4/mcm", "property": "orbital make-up of the electronic states", "method": {"name": "r²SCAN, with Löwdin's projections of the states", "program": "our DFT code", "known_error": "In our tests on 61 crystals, our DFT code and VASP agreed within 0.05 eV on a centre and 1 point on a share nine times in ten, but another choice of orbitals often changes a share by 10 to 60% of itself, and typically moves a centre by 0.1 eV, or by 0.3 for an early metal's d and 0.7 for a metal's p."}, "notes": ["Our DFT code projects the states on free atoms' orbitals, made orthogonal by Löwdin's method, and our own script averages over energy, so counts and shares are approximate.", "A shell's centre is the mean energy of the middle 80% of its filled states, over all its element's atoms, and its marks are the means around their 10% and 90% points. Its count includes its share of the bonds, so a formally empty shell has one too.", "In our tests against measurement (in arXiv:1505.05245 and arXiv:2007.11150), r²SCAN put the d states of Zn and Cd 1.6 to 3.2 eV too high.", "Energies are from the Fermi level, and states are counted down to −12 eV, or −17 for Y 4d and Zn 3d. A shell may have gaps between its marks, so its centre is a mean and needn't be a level. Weight in a distant band can pull a mark far out, and the centre too.", "Densities of states are of both spins, and are converged to about 5%, except beside narrow peaks and in dips. Those at the Fermi level are averaged over about 0.1 eV, so beside a steep edge they take in its tail.", "The rest of the states lies in shells that aren't named, such as most elements' outer s, or in no orbital, as between the atoms. Most metals' empty p shells aren't projected on, so their neighbours' counts and shares take in part of that weight.", "The d shell of Y is wide enough to take in part of the neighbours' states, so its weight in the filled states and at the Fermi level can be too high.", "These states are calculated without spin–orbit coupling, which would split Au 5d."], "structure": {"cell": {"a": 7.31, "c": 15.337}, "sites": [["Y", "4c", 0, 0, 0], ["Y", "16l", 0.171, 0.671, 0.1505], ["Au", "4a", 0, 0, 0.25], ["Zn", "8h", 0.3798, 0.8798, 0]], "relaxed_in": "r²SCAN", "starting_structure": "a calculated one from the Alexandria database"}, "values": {"filled_shells": {"Y 4d": {"electrons_per_atom": 2.2, "centre_eV": -1.37, "lower_mark_eV": -4.6, "upper_mark_eV": -0.2}, "Au 5d": {"electrons_per_atom": 9.5, "centre_eV": -4.94, "lower_mark_eV": -5.1, "upper_mark_eV": -4.8}, "Zn 3d": {"electrons_per_atom": 9.9, "centre_eV": -7.21, "lower_mark_eV": -7.5, "upper_mark_eV": -7.0}}, "states_at_the_fermi_level_per_eV_per_atom": 0.97, "mean_states_per_eV_per_atom_in_ranges_from_the_fermi_level": {"−1.5 to 0 eV": 0.81, "−0.3 to 0 eV": 1.18, "0 to 0.3 eV": 0.79, "0 to 1.5 eV": 1.13}, "shares_at_the_fermi_level_percent": {"Y 4d": 78, "Au 5d": 1, "the rest": 21}, "states_at_the_fermi_level_per_eV_per_atom_of_its_element": {"Y 4d": 1.21, "Au 5d": 0.077, "Zn 3d": 0.014}}, "ground_state": {"method": "r²SCAN", "program": "our DFT code", "energy_above_hull_meV_per_atom": 47, "magnetic_order": "none"}, "notes_on_the_results": {"notes": ["Within 1.5 eV of the Fermi level the density of states, per eV and atom and averaged over about 0.1 eV, is highest (1.49) at +0.90 eV. Within 1.5 eV of the Fermi level it is lowest (0.44) at −1.30 eV."]}, "run_times": {"this_property": ["Our DFT code, r²SCAN single point with density of states (16 atoms, 6×6×6 k-mesh, 10×10×10 k-mesh for the density of states): 32 s on 16 vCPUs (AMD EPYC)."]}}